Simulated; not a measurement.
{"formula": "BaAu2Se2", "space_group": "I4_1/amd", "property": "Seebeck coefficient against doping and temperature", "of": {"carriers": "electrons"}, "method": {"name": "Boltzmann equation at a constant relaxation time, on r²SCAN's bands with spin–orbit coupling and without rVV10", "program": "The DFT code and BoltzTraP2 26.3.1", "known_error": "In our only tests with gaps over 1 eV in r²SCAN, on three oxides and TiCoSb, whose gaps reach 2.2 eV, it fell short of all 14 measured coefficients, typically by a third."}, "notes": ["BoltzTraP2 interpolated the bands from 131 k-points that symmetry leaves distinct, and misses further points near the edges by about 1 meV.", "Each mass is that of one parabolic band with as many electrons and the same conductivity or Seebeck coefficient.", "The values without an axis are for grains of all orientations side by side.", "While one sign of carrier conducts, the coefficient depends on how the relaxation time changes with energy, and not on its length. The second set of values has scattering in proportion to the density of states, which in doped crystals missed measurements by more, nearly always falling short, and sometimes had the wrong sign.", "The highest power factor is sought among the dopings of 10¹⁷ to 10²¹ per cm³ that give the coefficient the carriers' own sign, and leave the Fermi level within 0.5 eV of the gap.", "Doping only moves the Fermi level in the static crystal's bands, which is crude at 10²¹ per cm³. Phonon drag and polarons are left out, and whether the crystal can be so doped or so heated isn't calculated.", "The remaining notes are on the crystal's structure and ground state.", "The gap in r²SCAN+rVV10 is typically 20 to 30% too narrow, by our tests."], "caution": "Some of these results are doubtful; see the notes after them.", "structure": {"origin_choice": 2, "cell": {"a": 6.562, "c": 13.436}, "sites": [["Ba", "4a", 0, 0.75, 0.125], ["Au", "8d", 0, 0, 0.5], ["Se", "8e", 0, 0.25, 0.1169]], "relaxed_in": "r²SCAN+rVV10", "starting_structure": "a calculated one, made by putting other elements into a structure from the Materials Project or the Crystallography Open Database and relaxing it with the learned potential PET-OMat"}, "values": {"net_doping_per_cm3": [1e+18, 1e+19, 1e+20, 1e+21], "seebeck_coefficient_microvolt_per_K": {"300 K": [-454, -260, -94, -24], "600 K": [-542, -345, -160, -47], "900 K": [-595, -397, -207, -69]}, "seebeck_coefficient_with_scattering_by_density_of_states_microvolt_per_K": {"300 K": [-410, -218, -66, -6], "600 K": [-496, -300, -121, -15], "900 K": [-546, -348, -161, -24]}, "seebeck_coefficient_by_axis_microvolt_per_K": {"a": {"300 K": [-456, -261, -96, -27], "600 K": [-545, -348, -164, -53], "900 K": [-599, -402, -212, -78]}, "c": {"300 K": [-453, -258, -92, -21], "600 K": [-539, -342, -157, -40], "900 K": [-590, -393, -202, -58]}}, "conductivity_over_relaxation_time_1e18_per_ohm_m_s": {"300 K": [0.067, 0.68, 6.8, 59], "600 K": [0.067, 0.67, 6.6, 59], "900 K": [0.066, 0.66, 6.5, 57]}, "conductivity_over_relaxation_time_by_axis_1e18_per_ohm_m_s": {"a": {"300 K": [0.049, 0.49, 5.0, 47], "600 K": [0.05, 0.5, 5.0, 47], "900 K": [0.049, 0.49, 4.9, 47]}, "c": {"300 K": [0.1, 1.0, 10, 84], "600 K": [0.1, 1.0, 9.9, 81], "900 K": [0.098, 0.98, 9.6, 78]}}, "undoped_seebeck_coefficient_microvolt_per_K": {"900 K": -381}, "undoped_seebeck_coefficient_with_scattering_by_density_of_states_microvolt_per_K": {"900 K": -785}, "undoped_seebeck_coefficient_by_axis_microvolt_per_K": {"a": {"900 K": -84}, "c": {"900 K": -870}}, "undoped_conductivity_over_relaxation_time_1e18_per_ohm_m_s": {"900 K": 0.00056}, "undoped_conductivity_over_relaxation_time_by_axis_1e18_per_ohm_m_s": {"a": {"900 K": 0.00052}, "c": {"900 K": 0.00063}}, "undoped_carriers_of_each_sign_per_cm3": {"900 K": 6000000000000000.0}, "fermi_level_above_the_conduction_band_bottom_eV": {"300 K": [-0.07, -0.01, 0.1, 0.46], "600 K": [-0.2, -0.07, 0.08, 0.46], "900 K": [-0.34, -0.16, 0.04, 0.44]}, "conductivity_mass_in_electron_masses": {"300 K": [0.42, 0.42, 0.42, 0.47], "600 K": [0.42, 0.42, 0.43, 0.48], "900 K": [0.43, 0.43, 0.44, 0.49]}, "seebeck_mass_in_electron_masses": {"300 K": [0.74, 0.73, 0.72, 0.81], "600 K": [0.73, 0.73, 0.73, 0.79], "900 K": [0.73, 0.73, 0.73, 0.79]}, "highest_power_factor_over_relaxation_time_1e10_W_per_m_K2_s": {"300 K": 6.3, "600 K": 17, "900 K": 32}, "doping_at_that_power_factor_per_cm3": {"300 K": 5e+19, "600 K": 1e+20, "900 K": 3e+20}, "seebeck_coefficient_at_that_power_factor_microvolt_per_K": {"300 K": -134, "600 K": -134, "900 K": -131}, "gap_of_these_bands_eV": 1.59}, "ground_state": {"method": "r²SCAN+rVV10", "program": "dft", "energy_above_hull_meV_per_atom": 22, "magnetic_order": "none"}, "notes_on_the_results": {"notes": ["The bands have a gap of 1.59 eV, against a gap of 1.67 eV without spin–orbit coupling.", "Within 0.3 eV of their bottom, the conduction bands have minima at the zone-boundary point k = (0, 0, 1) (one valley, shared by 2 bands). Here k is in the reciprocal axes of the conventional cell. Valleys with a barrier of under 15 meV between them count as one.", "The undoped values hang on the gap, and the coefficient above all on the assumption that electrons and holes have the same relaxation time. At 900 K they hold only for a perfect crystal, since a real one's defects can outnumber so few carriers. At 900 K the coefficient can be tens of μV/K off, since the sums count no state over 18 kT from the Fermi level. At 300 and 600 K the gap is too wide for the sums to give them."]}, "run_times": {"this_property": ["r²SCAN single point, 2 runs (10 atoms): 8 s (32 k-points) and 13 s (147 k-points) on 4 vCPUs (AMD EPYC).", "r²SCAN single point with band energies, 2 runs (10 atoms, 32 k-points): 6 s (bands at 3 k-points) and 15 s (bands at 40 k-points) on 4 vCPUs (AMD EPYC).", "r²SCAN+SOC single point with band energies, 3 runs (10 atoms, 32 k-points): from 19 s (bands at 20 k-points) to 39 s (bands at 68 k-points) on 16 vCPUs (Intel Xeon), summing to 89 s.", "BoltzTraP2, band interpolation and Boltzmann transport (10 atoms, 9 bands, 131 irreducible k-points): 3 s on 4 vCPUs (Intel Xeon).", "BoltzTraP2, band interpolation and search for valleys (10 atoms, 9 bands, 131 irreducible k-points): 2 s on 4 vCPUs (Intel Xeon).", "Together these used 27 vCPU-minutes."]}}